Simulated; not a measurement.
{"formula": "Ti3Cu3O", "space_group": "Fd-3m", "property": "surface energy and work function", "of": {"face": "(1 1 0)", "terminations": ["half a plane of Cu, with 2 Ti at 0.15 Å beneath it as cut", "half a plane of Cu, with Ti2Cu3O at 1.32 Å beneath it as cut"]}, "method": {"name": "r²SCAN on a slab", "program": "dft", "known_error": "In our r²SCAN tests on four faces of Fe and Ni, work functions were 0.25 to 1.0 eV too low, and Fe's mean surface energy matched measurement; other magnets' are untested."}, "notes": ["Those differ slightly, which adds to the error of any difference between the runs, and can by itself fail a check.", "The slab was started in the crystal's magnetic order, and no other was tried at the face.", "The surface stress is rough: in our test on one face of a metal, it went from 0.8 to 1.9 N/m with the mesh and the thickness.", "The cut leaves half of one plane on each side, and a face that ends in a whole plane can have very different values.", "The cut breaks 25.0 Ti–Cu (2.64 to 2.89 Å), 22.7 Ti–Ti (2.94 to 2.97 Å), 11.3 Cu–Cu (2.42 to 2.64 Å) and 6.8 Ti–O (2.09 Å) bonds per nm², for the two new faces together.", "The slab's two sides differ, so its energy and stress are their means, and any pair of numbers is in the order of the terminations.", "The slab is bare and stoichiometric. A learned potential (PET-OMat) chose its cut and starting positions, from which r²SCAN relaxed it, with its middle held. A reconstruction may have been missed, and no other thickness was tried.", "The remaining notes are on the crystal's structure and ground state.", "r²SCAN binds monovalent Cu in oxides too weakly against divalent Cu and the metal, by about 0.1 eV for each Cu atom in our test against measurement. So it makes Cu₂O unstable against CuO and Cu, though the real one is stable."], "caution": "The crystal's structure or ground state is in some doubt; see the notes after the results.", "structure": {"origin_choice": 2, "cell": {"a": 11.167}, "sites": [["Ti", "48f", 0.4389, 0.125, 0.125], ["Cu", "16c", 0, 0, 0], ["Cu", "32e", 0.2087, 0.2087, 0.2087], ["O", "16d", 0.5, 0.5, 0.5]], "relaxed_in": "r²SCAN", "starting_structure": "a measured one from the Crystallography Open Database", "slab": {"atoms": 84, "thickness_A": 11.8, "surface_cell": {"a": 7.9, "b": 11.17, "gamma": 90.0}}}, "values": {"mean_surface_energy_J_per_m2": 1.99, "work_function_eV": [3.73, 3.76], "mean_tensile_surface_stress_averaged_over_directions_N_per_m": 1.5, "outer_atoms_move_out_from_slab_middle_A": [{"Cu": -0.1}, {"Cu": -0.16}]}, "ground_state": {"method": "r²SCAN", "program": "dft", "energy_above_hull_meV_per_atom": 5, "magnetic_order": "ferromagnetic"}, "notes_on_the_results": {"notes": ["Another cut of this face gives 1.96 J/m², as the mean of its two sides.", "The remaining notes are on the crystal's structure and ground state.", "DFT often gives a metal weak moments that the real one lacks, so this one's may not be real."]}, "run_times": {"this_property": ["The learned potential PET-OMat, first guess at the structure, which DFT may not use (28 atoms): 7 s on 4 vCPUs (Intel Xeon).", "The learned potential PET-OMat, screening and relaxations of candidate slabs, 3 runs (at most 96 atoms): from 43 s to 49 s (both of those: 1 face) on 16 vCPUs (Intel Xeon), summing to 2.4 min.", "r²SCAN relaxation in a fixed cell, 2 runs (spin-polarised, cell with vacuum): 1.9 min (56 atoms, 25 k-points, 5 steps) and 7.5 min (84 atoms, 20 k-points, 6 steps) on 16 vCPUs (AMD EPYC).", "r²SCAN single point, 7 runs (spin-polarised): from 2.4 min (28 atoms, 539 k-points) to 6.5 min (84 atoms, 35 k-points, cell with vacuum) on 16 vCPUs (AMD EPYC), summing to 29 min.", "r²SCAN relaxation in a fixed cell, with its SCF unconverged (56 atoms, 25 k-points, spin-polarised, cell with vacuum): 39 min on 16 vCPUs (AMD EPYC).", "r²SCAN relaxation in a fixed cell, unfinished (56 atoms, 25 k-points, spin-polarised, cell with vacuum): 5.0 h on 32 vCPUs (AMD EPYC).", "r²SCAN relaxation in a fixed cell, 3 runs (spin-polarised, cell with vacuum): from 44 min (56 atoms, 25 k-points, 5 steps) to 5.1 h (84 atoms, 20 k-points, 6 steps) on 16 vCPUs (AMD EPYC), summing to 6.9 h.", "r²SCAN single point (84 atoms, 35 k-points, spin-polarised, cell with vacuum): 10 min on 16 vCPUs (AMD EPYC).", "Together these used 294 vCPU-hours.", "These runs were for 6 cuts of its faces together."]}}